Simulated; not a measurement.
{"formula": "Mg3In12Sn", "space_group": "P4/mmm", "property": "relaxed structure and formation energy", "method": {"name": "r²SCAN", "program": "dft", "known_error": "On alloys and other crystals with few anions or none in our tests, it missed measured formation enthalpies by 0.05 eV per atom and volumes by 1.5% on average. Its competing phases and elements may have used any of our builds. Put on one zero, their energies agreed within 0.13 meV per atom in nine of ten, but about one magnetic run in fifty ended in another state."}, "notes": ["A learned potential took the relaxation's first steps, and DFT finished it. No distortion of lower symmetry was looked for, except any that an order of spins or orbitals brings, so the crystal may be unstable against one.", "The hull is built from a list of measured and predicted phases of these elements, in the same method. Most of those were relaxed by a learned potential and then loosely by DFT, which in a few left the potential's cell as it was.", "The states at the Fermi level are averaged over about 0.1 eV.", "A label such as Mg1 counts that element's sites, in the structure's order.", "The formation energy is relative to hcp Mg, tetragonal In and grey Sn.", "Our list of phases has no other structure of this formula, so none was compared.", "r²SCAN puts grey tin, the reference for Sn, about 0.1 eV per atom too far below white tin, the metal (against the real difference in Mehl et al., arXiv:2010.07168). So a metal's formation energy can be about 0.1 eV too high for each Sn atom, as our fit to measured intermetallics also finds, with a wide scatter. That changes its energy above the hull only where elemental Sn is a competing phase."], "values": {"formation_energy_eV_per_atom": -0.033, "energy_above_hull_meV_per_atom": 48, "cohesive_energy_eV_per_atom": 2.36, "band_gap_eV": 0.0, "states_at_fermi_level_per_eV_per_atom": 0.4, "unenhanced_sommerfeld_coefficient_mJ_per_K2_per_mol_of_atoms": 0.94, "density_g_per_cm3": 6.54, "volume_Å3_per_atom": 24.91, "magnetic_order": "none", "formation_energy_with_spin_orbit_eV_per_atom": -0.034, "band_gap_with_spin_orbit_eV": 0.0, "states_at_fermi_level_with_spin_orbit_per_eV_per_atom": 0.4, "dimensions_of_bonding": 3, "is_polar": false, "nearest_neighbours_Å": {"In–In": 3.24, "In–Sn": 3.24, "Mg–In": 3.24}, "neighbours": {"Mg1 and Mg2": "12 In at 3.24 to 3.28 Å [cuboctahedron]", "In1, In3 and In4": "4 Mg at 3.24 to 3.26 Å and 8 In at 3.24 to 3.27 Å [cuboctahedron]", "In2": "4 Sn at 3.24 Å and 8 In at 3.40 Å [cuboctahedron]", "In5": "8 In (4 at 3.24, 2 at 3.27 and 2 at 3.40 Å), 2 Mg at 3.28 Å and 2 Sn at 3.40 Å [cuboctahedron]", "Sn": "12 In (4 at 3.24 and 8 at 3.40 Å) [cuboctahedron]"}, "lowest_mixture_of_other_formulas": [{"formula": "In", "space_group": "Cmce", "share_of_atoms": 0.594, "formation_energy_eV_per_atom": -0.019, "lies_below_the_elements_reference": true, "structure_is_by_analogy": true}, {"formula": "Mg2In5", "space_group": "P4/mbm", "share_of_atoms": 0.219, "formation_energy_eV_per_atom": -0.096, "structure_is_by_analogy": true}, {"formula": "Mg2Sn", "space_group": "Fm-3m", "share_of_atoms": 0.188, "formation_energy_eV_per_atom": -0.26, "structure_is_from": "the Materials Project"}], "energy_above_that_mixture_meV_per_atom": 48}, "structure": {"cell": {"a": 4.581, "c": 18.993}, "sites": [["Mg", "1a", 0, 0, 0], ["Mg", "2g", 0, 0, 0.2436], ["In", "1c", 0.5, 0.5, 0], ["In", "1d", 0.5, 0.5, 0.5], ["In", "2h", 0.5, 0.5, 0.2442], ["In", "4i", 0, 0.5, 0.1221], ["In", "4i", 0, 0.5, 0.3674], ["Sn", "1b", 0, 0, 0.5]], "relaxed_in": "r²SCAN", "before_relaxation": {"source": "a calculated one from the Alexandria database", "space_group": "P4/mmm", "cell": {"a": 4.786, "c": 17.925}, "sites": [["Mg", "1a", 0, 0, 0], ["Mg", "2g", 0, 0, 0.2456], ["In", "1c", 0.5, 0.5, 0], ["In", "1d", 0.5, 0.5, 0.5], ["In", "2h", 0.5, 0.5, 0.2454], ["In", "4i", 0, 0.5, 0.1232], ["In", "4i", 0, 0.5, 0.37], ["Sn", "1b", 0, 0, 0.5]]}}, "notes_on_the_results": {"notes": ["The values with spin–orbit coupling rest on a further run, with no atom moved. All the others leave it out. The coupling's change in the states at the Fermi level is only rough, above all near a band's edge, since its tetrahedra aren't corrected for the bands' curvature.", "The relaxed crystal is itself among the listed phases, one from Alexandria.", "No moments survive from a start with parallel spins."]}, "run_times": {"relaxation_and_ground_state": ["The learned potential PET-MAD, first guess at the structure, which DFT may not use (16 atoms): 10 s on 4 vCPUs (Intel Xeon).", "r²SCAN single point, 3 runs (16 atoms): from 10 s (98 k-points, light settings) to 64 s (98 k-points, spin-polarised, light settings) on 4 vCPUs, summing to 1.8 min.", "r²SCAN relaxation, 2 runs (16 atoms): 16 s (98 k-points, 9 steps) and 35 s (576 k-points, 8 steps) on 16 vCPUs (AMD EPYC).", "r²SCAN single point with band energies (16 atoms, 144 k-points, bands at 70 k-points): 13 s on 16 vCPUs (AMD EPYC).", "r²SCAN single point with density of states (16 atoms, 50 k-points, 400-point k-mesh for the density of states): 10 s on 16 vCPUs (AMD EPYC).", "r²SCAN+SOC single point with density of states (16 atoms, 50 k-points, 400-point k-mesh for the density of states): 42 s on 16 vCPUs (Intel Xeon).", "Together these used 39 vCPU-minutes."]}}